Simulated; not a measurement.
{"formula": "V4W4Cr", "space_group": "I4/mmm", "property": "electric field gradients and quadrupole couplings", "method": {"name": "r²SCAN", "program": "dft", "known_error": "In our tests on 74 crystals, 83 quadrupole couplings of various elements lay typically 10% from the measured ones, and within 25% four times in five, though small ones can be far off."}, "notes": ["The gradients are for atoms at rest. Vzz is the tensor's principal value of largest size. A coupling is the size of eQVzz/h, for the isotope's tabulated quadrupole moment Q (Stone, IAEA, INDC(NDS)-0833, 2021).", "Spin–orbit coupling is left out, which can move the gradients at and beside W. In our tests it moved some heavy elements' by next to nothing, and Bi's in Bi₂Se₃ by over half.", "We haven't compared a gradient at W with measurement, so the known error doesn't cover it.", "The remaining notes are on the crystal's structure and ground state.", "r²SCAN puts the magnetic metals Cr, Fe and Co too low in energy beside many of their compounds, so one that has been made can seem unstable, most of all where that element is among its competing phases."], "caution": "Some of these results are doubtful; see the notes after them.", "values": {"sites": {"V": {"Vzz_1e21_V_per_m2": -0.32, "asymmetry": 0.17, "Vzz_axis": "along c", "isotope": "51V", "quadrupole_coupling_size_MHz": 0.398, "highest_NQR_line_MHz": 0.085}, "W": {"Vzz_1e21_V_per_m2": -5.15, "asymmetry": 0.92}, "Cr": {"Vzz_1e21_V_per_m2": 1.18, "asymmetry": 0.0, "isotope": "53Cr", "quadrupole_coupling_size_MHz": 4.29, "highest_NQR_line_MHz": 2.14}}}, "structure": {"cell": {"a": 9.14, "c": 3.053}, "sites": [["V", "8i", 0.3359, 0, 0], ["W", "8h", 0.3357, 0.3357, 0], ["Cr", "2a", 0, 0, 0]], "relaxed_in": "r²SCAN", "starting_structure": "a calculated one from the Alexandria database"}, "ground_state": {"method": "r²SCAN", "program": "dft", "energy_above_hull_meV_per_atom": 52, "magnetic_order": "none"}, "notes_on_the_results": {"notes": ["By Löwdin's projections, V's d orbitals hold 3.98 electrons, and dxy + dx²−y² − (dxz + dyz)/2 − dz² is −0.01, with z along the axis of Vzz. These counts move charge from anions to cations, so they compare only between sites with like neighbours, and to about 0.03 electron. A positive imbalance makes Vzz more positive, but uneven p orbitals, which aren't counted, often outweigh it.", "At W and Cr, a coarser mesh of k-points may change the gradient by up to a quarter, or by 0.04 × 10²¹ V/m² where it is small.", "Where the asymmetry is near 1, Vzz's sign and axis say little."]}, "run_times": {"this_property": ["r²SCAN single point with electric field gradients (9 atoms, 3,993 k-points): 19 s on 16 vCPUs (AMD EPYC).", "r²SCAN single point with electric field gradients (9 atoms, 1,536 k-points): 30 s on 4 vCPUs (AMD EPYC).", "r²SCAN single point (9 atoms, 768 k-points): 25 s on 4 vCPUs (AMD EPYC).", "Together these used 8.7 vCPU-minutes."]}}